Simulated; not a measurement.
{"formula": "Nb4FeP", "space_group": "P4/mcc", "property": "surface energy and work function", "of": {"face": "(0 0 1)", "terminations": ["FeP, with 4 Nb at 1.25 Å beneath it as cut", "4 Nb, with FeP at 1.25 Å beneath it as cut"]}, "method": {"name": "r²SCAN on a slab", "program": "dft", "known_error": "In our r²SCAN tests on four faces of Fe and Ni, work functions were 0.25 to 1.0 eV too low, and Fe's mean surface energy matched measurement; other magnets' are untested."}, "notes": ["The surface stress is rough: in our test on one face of a metal, it went from 0.8 to 1.9 N/m with the mesh and the thickness.", "The moments are sizes, for each element's outermost atoms, however deep those lie. Each is within a sphere whose radius is about 0.4 of its atom's shortest bond, so a change in that bond at the face changes the value by that alone.", "The slab's two sides differ, so its energy and stress are their means, and any pair of numbers is in the order of the terminations.", "The slab is bare and stoichiometric. A learned potential (PET-OMat) chose its cut and starting positions, from which r²SCAN relaxed it, with its middle held. A reconstruction may have been missed, and no other thickness was tried.", "The remaining notes are on the crystal's structure and ground state.", "r²SCAN puts the magnetic metals Cr, Fe and Co too low in energy beside many of their compounds, so one that has been made can seem unstable, most of all where that element is among its competing phases.", "r²SCAN can give a metal moments that are too large, or that the real one lacks, and can choose the wrong order."], "caution": "Some of these results are doubtful; see the notes after them.", "values": {"mean_surface_energy_J_per_m2": 2.3, "work_function_eV": [4.27, 4.18], "mean_tensile_surface_stress_averaged_over_directions_N_per_m": 2.1, "outer_atoms_move_out_from_slab_middle_A": [{"Fe": -0.04, "P": -0.14}, {"Nb": -0.17}], "moment_within_spheres_of_topmost_atoms_μB": [{"Fe": 2.72}, {"Fe": 0.13}], "their_moment_within_spheres_in_the_crystal_μB": [{"Fe": 1.83}, {"Fe": 1.83}]}, "structure": {"cell": {"a": 6.168, "c": 4.992}, "sites": [["Nb", "8m", 0.1622, 0.3378, 0], ["Fe", "2a", 0, 0, 0.25], ["P", "2c", 0.5, 0.5, 0.25]], "relaxed_in": "r²SCAN", "starting_structure": "a calculated one from the Materials Project", "slab": {"atoms": 36, "thickness_A": 15.0, "surface_cell": {"a": 6.17, "b": 6.17, "gamma": 90.0}}}, "ground_state": {"method": "r²SCAN", "program": "dft", "energy_above_hull_meV_per_atom": 131, "magnetic_order": "ferromagnetic"}, "notes_on_the_results": {"notes": ["The slab was started in the crystal's magnetic order, and no other was tried at the face. Some Fe atoms near a face lost over 1.5 μB. That may be real, but the run may also have settled in a higher state, which would make its values false.", "The cut breaks 31.5 Nb–Nb (2.93 to 3.20 Å), 10.5 Nb–Fe (2.63 Å), 10.5 Nb–P (2.63 Å), 2.6 Fe–Fe (2.50 Å) and 2.6 P–P (2.50 Å) bonds per nm², for the two new faces together.", "Another cut of this face gives 2.29 J/m²."]}, "run_times": {"this_property": ["The learned potential PET-OMat, first guess at the structure, which DFT may not use (12 atoms): 7 s on 4 vCPUs (AMD EPYC).", "The learned potential PET-OMat, screening and relaxations of candidate slabs, 4 runs: from 66 s (at most 96 atoms, 1 face) to 2.2 min (at most 96 atoms, 12 faces) on 16 vCPUs (AMD EPYC), summing to 6.5 min.", "r²SCAN relaxation in a fixed cell, 2 runs (spin-polarised, cell with vacuum): 2.0 min (48 atoms, 24 k-points, 5 steps) and 3.5 min (36 atoms, 36 k-points, 7 steps) on 16 vCPUs (AMD EPYC).", "r²SCAN single point, 2 runs (spin-polarised): 5 s (24 atoms, 605 k-points) and 7 s (48 atoms, 55 k-points, cell with vacuum) on one H100 GPU.", "r²SCAN single point, 2 runs (spin-polarised): 53 s (12 atoms, 1,053 k-points) and 4.2 min (36 atoms, 81 k-points, cell with vacuum) on 4 vCPUs.", "r²SCAN relaxation in a fixed cell, 4 runs (spin-polarised, cell with vacuum): from 1.9 min (36 atoms, 40 k-points, 7 steps) to 14 min (72 atoms, 18 k-points, 10 steps) on 16 vCPUs (AMD EPYC), summing to 26 min.", "r²SCAN single point, 6 runs (spin-polarised): from 58 s (12 atoms, 1,155 k-points) to 10 min (72 atoms, 45 k-points, cell with vacuum) on 16 vCPUs (AMD EPYC), summing to 21 min.", "Together these used 16 vCPU-hours and 12 s of an H100.", "These runs were for 6 cuts of its faces together."]}}